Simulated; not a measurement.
{"formula": "BaNb(PO4)2", "space_group": "C2/m", "property": "infrared spectrum", "method": {"name": "r²SCAN, from the harmonic vibrations at Γ and the Born charges, with those charges from Berry phases, and with the electronic permittivity in HSE06", "program": "dft", "known_error": "In our tests of r²SCAN on 200 measured infrared and Raman lines of 41 crystals, half of the frequencies were within 1.6% and nine in ten within 7%, soft ones worst, but no intensity was compared with a measurement; none of those tests was on a magnet."}, "notes": ["In our tests HSE06's electronic permittivity was 5% below the measured one in MnO, and 7 to 25% below PBEsol+U's in four oxides.", "By symmetry, the optical modes are 9Ag + 6Bg, seen in Raman spectra alone; and 7Au + 11Bu, seen in infrared spectra alone.", "Only a few kinds of bond are examined in naming a mode's motion, so it may also stretch others.", "The magnetic order has less symmetry than the atoms, and the modes are averaged over its domains, so any splitting that it causes is left out.", "The lines are at their harmonic, transverse frequencies. Stability away from Γ wasn't calculated. Intensities are areas, averaged over directions and for a mole of the formula as it's written. A relative one has the largest as 100, and is null where symmetry forbids the line. Brackets give the direction of the field that is absorbed. Only the main shares of the kinetic energy are given.", "The remaining notes are on the crystal's structure and ground state.", "r²SCAN can choose the wrong magnetic order, or give one to a crystal that really has none."], "caution": "Some of these results are doubtful; see the notes after them.", "structure": {"cell": {"a": 8.402, "b": 5.304, "c": 7.913, "beta": 95.05}, "sites": [["Ba", "2a", 0, 0, 0], ["Nb", "2c", 0, 0, 0.5], ["P", "4i", 0.3668, 0, 0.7167], ["O", "4i", 0.2285, 0, 0.5732], ["O", "4i", 0.3106, 0, 0.8927], ["O", "8j", 0.0331, 0.2607, 0.3081]], "relaxed_in": "r²SCAN", "starting_structure": "a calculated one, made by putting other elements into a structure from the Materials Project or the Crystallography Open Database and relaxing it with the learned potential PET-OMat"}, "values": {"infrared_active_lines": 18, "strongest_line_cm-1": 931, "its_intensity_km_per_mol": 3443, "total_intensity_km_per_mol": 12129, "highest_polar_longitudinal_frequency_cm-1": 1186, "lines": [{"frequency_cm-1": 55, "symmetry": "Au (∥ b)", "relative_intensity": 2, "raman_active": false, "kinetic_energy": "Ba 54%, O 33%"}, {"frequency_cm-1": 65, "symmetry": "Bu (⊥ b)", "relative_intensity": 1, "raman_active": false, "kinetic_energy": "Ba 66%"}, {"frequency_cm-1": 101, "symmetry": "Bg", "relative_intensity": null, "raman_active": true, "kinetic_energy": "O 100%", "motion": "turns PO₄ groups"}, {"frequency_cm-1": 119, "symmetry": "Au (∥ b)", "relative_intensity": 0, "raman_active": false, "kinetic_energy": "O 77%", "motion": "turns PO₄ groups"}, {"frequency_cm-1": 131, "symmetry": "Bu (⊥ b)", "relative_intensity": 5, "raman_active": false, "kinetic_energy": "Ba 47%, O 43%"}, {"frequency_cm-1": 132, "symmetry": "Ag", "relative_intensity": null, "raman_active": true, "kinetic_energy": "O 78%, P 22%", "motion": "shifts PO₄ groups"}, {"frequency_cm-1": 174, "symmetry": "Bu (⊥ b)", "relative_intensity": 1, "raman_active": false, "kinetic_energy": "O 58%, Ba 21%, Nb 20%", "motion": "turns PO₄ groups"}, {"frequency_cm-1": 182, "symmetry": "Bg", "relative_intensity": null, "raman_active": true, "kinetic_energy": "O 77%, P 23%", "motion": "shifts PO₄ groups"}, {"frequency_cm-1": 211, "symmetry": "Ag", "relative_intensity": null, "raman_active": true, "kinetic_energy": "O 77%, P 23%", "motion": "shifts PO₄ groups"}, {"frequency_cm-1": 219, "symmetry": "Au (∥ b)", "relative_intensity": 0, "raman_active": false, "kinetic_energy": "O 97%", "motion": "turns PO₄ groups"}, {"frequency_cm-1": 248, "symmetry": "Bg", "relative_intensity": null, "raman_active": true, "kinetic_energy": "O 98%", "motion": "turns PO₄ groups"}, {"frequency_cm-1": 262, "symmetry": "Au (∥ b)", "relative_intensity": 22, "raman_active": false, "kinetic_energy": "Nb 52%, O 46%"}, {"frequency_cm-1": 268, "symmetry": "Bu (⊥ b)", "relative_intensity": 26, "raman_active": false, "kinetic_energy": "Nb 59%, O 32%"}, {"frequency_cm-1": 345, "symmetry": "Ag", "relative_intensity": null, "raman_active": true, "kinetic_energy": "O 82%, P 18%"}, {"frequency_cm-1": 376, "symmetry": "Bu (⊥ b)", "relative_intensity": 4, "raman_active": false, "kinetic_energy": "O 68%, Nb 28%"}, {"frequency_cm-1": 405, "symmetry": "Bu (⊥ b)", "relative_intensity": 16, "raman_active": false, "kinetic_energy": "O 74%, Nb 25%"}, {"frequency_cm-1": 412, "symmetry": "Ag", "relative_intensity": null, "raman_active": true, "kinetic_energy": "O 99%", "motion": "bends PO₄ groups"}, {"frequency_cm-1": 421, "symmetry": "Au (∥ b)", "relative_intensity": 6, "raman_active": false, "kinetic_energy": "O 97%", "motion": "bends PO₄ groups"}, {"frequency_cm-1": 444, "symmetry": "Bg", "relative_intensity": null, "raman_active": true, "kinetic_energy": "O 100%", "motion": "bends PO₄ groups"}, {"frequency_cm-1": 513, "symmetry": "Bu (⊥ b)", "relative_intensity": 8, "raman_active": false, "kinetic_energy": "O 70%, P 29%", "motion": "bends PO₄ groups"}, {"frequency_cm-1": 515, "symmetry": "Ag", "relative_intensity": null, "raman_active": true, "kinetic_energy": "O 68%, P 32%", "motion": "bends PO₄ groups"}, {"frequency_cm-1": 574, "symmetry": "Bg", "relative_intensity": null, "raman_active": true, "kinetic_energy": "O 62%, P 38%", "motion": "bends PO₄ groups"}, {"frequency_cm-1": 580, "symmetry": "Au (∥ b)", "relative_intensity": 2, "raman_active": false, "kinetic_energy": "O 60%, P 35%", "motion": "bends PO₄ groups"}, {"frequency_cm-1": 644, "symmetry": "Bu (⊥ b)", "relative_intensity": 9, "raman_active": false, "kinetic_energy": "O 61%, P 32%", "motion": "bends PO₄ groups"}, {"frequency_cm-1": 649, "symmetry": "Ag", "relative_intensity": null, "raman_active": true, "kinetic_energy": "O 72%, P 28%", "motion": "bends PO₄ groups"}, {"frequency_cm-1": 931, "symmetry": "Bu (⊥ b)", "relative_intensity": 100, "raman_active": false, "kinetic_energy": "O 65%, P 35%", "motion": "stretches P–O antisymmetrically"}, {"frequency_cm-1": 940, "symmetry": "Ag", "relative_intensity": null, "raman_active": true, "kinetic_energy": "O 68%, P 32%", "motion": "stretches P–O antisymmetrically"}, {"frequency_cm-1": 975, "symmetry": "Au (∥ b)", "relative_intensity": 89, "raman_active": false, "kinetic_energy": "O 60%, P 40%", "motion": "stretches P–O antisymmetrically"}, {"frequency_cm-1": 999, "symmetry": "Bu (⊥ b)", "relative_intensity": 14, "raman_active": false, "kinetic_energy": "O 97%", "motion": "stretches P–O symmetrically"}, {"frequency_cm-1": 1000, "symmetry": "Bg", "relative_intensity": null, "raman_active": true, "kinetic_energy": "O 64%, P 36%", "motion": "stretches P–O antisymmetrically"}, {"frequency_cm-1": 1029, "symmetry": "Ag", "relative_intensity": null, "raman_active": true, "kinetic_energy": "O 99%", "motion": "stretches P–O symmetrically"}, {"frequency_cm-1": 1100, "symmetry": "Bu (⊥ b)", "relative_intensity": 48, "raman_active": false, "kinetic_energy": "O 58%, P 42%", "motion": "stretches P–O antisymmetrically"}, {"frequency_cm-1": 1180, "symmetry": "Ag", "relative_intensity": null, "raman_active": true, "kinetic_energy": "O 58%, P 42%", "motion": "stretches P–O antisymmetrically"}]}, "ground_state": {"method": "r²SCAN", "program": "dft", "energy_above_hull_meV_per_atom": 13, "magnetic_order": "antiferromagnetic"}, "notes_on_the_results": {"notes": ["The second strongest line, at 975 cm⁻¹, is 89% as strong as the strongest, so a small error could make them change places.", "The Born charges, as means over directions and each element's atoms, are 2.77 for Ba, 5.11 for Nb, 4.10 for P and −2.01 for O. A line's dipole needn't follow from the mean Born charges, since their principal values run from 4.30 to 6.33 for Nb and from −4.44 to −0.98 for O.", "The remaining notes are on the crystal's structure and ground state.", "Without a U, the gap in r²SCAN of a compound with moments on an open d shell can be several times too narrow."]}, "run_times": {"this_property": ["r²SCAN finite-difference Γ-point phonons with their ground state, 2 runs (24 atoms, spin-polarised): 15 min (90 k-points) and 30 min (270 k-points) on 16 vCPUs (AMD EPYC).", "r²SCAN single point with Berry-phase polarisation, 37 runs (24 atoms, 160 k-points, spin-polarised): 23 s to 2.5 min each on 16 vCPUs, summing to 43 min.", "HSE06 single point (24 atoms, 36 k-points, spin-polarised): 56 s on 16 vCPUs (AMD EPYC).", "HSE06 DFPT permittivity and Born charges with their ground state (24 atoms, 36 k-points, further k-points of its own for the field's response, spin-polarised): 13 min on 32 vCPUs (Intel Xeon).", "Together these used 31 vCPU-hours."]}}